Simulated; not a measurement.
{"material": "amorphous SiO₂/largely crystalline HfO₂ with an oxide layer of Rb", "family": "dipole layers between amorphous silica and largely crystalline hafnia", "design": {"dopant": "Rb", "codopant": null, "share": 50}, "added_cations_1e14_per_cm2": {"Rb": 7.26}, "method": "Learned potentials made this structure. NEP89 quenched the two films, and PET-MAD relaxed them, and then, with every mass set to 25 u, melted the middle of the stack at 5000 K, held it at 3200 K for 4.5 ps, cooled it to 1400 K in 9 ps and then to 100 K, and relaxed it. r²SCAN at 500 eV (PAW, Γ point, dipole correction) then relaxed it for up to 12 steps, towards 0.12 eV/Å. Atoms tagged 0 stayed where the potentials put them, and those tagged 2 moved as one body. The undoped stacks' and crystalline oxides' values were calculated beforehand in the DFT code, with the same PAW files. A threshold shift is the vacuum step of a blank, which is the same stack with a layer of HfO₂, less this stack's.", "check_against_measurements": "This method missed its check: for six elements, differences between mean shifts were 0.32 V off, where 0.25 was allowed and predicting no change gives 0.44. That supports a large change's direction, and not its size. The other quantities are unchecked. No measured shift was compared for Rb.", "limits": "There is no silicon channel, gate metal or fixed charge, and the layer was put at the interface by hand. The potentials have no explicit long-range electrostatics. PET-MAD's energies favour large dipoles more than r²SCAN's do, so it probably exaggerates differences between layers. The slab's free faces can set its gap. The melt's height is fixed by an assumed volume for each oxide, which the added thickness mostly repeats.", "note": "This is one small glass. Its step scatters from glass to glass by 0.6 to 1.2 V, depending on the layer, so only the mean of many is a prediction. A state's shares are as the DFT code divides it among the atoms, and another division would give other shares.", "zero_of_the_shifts": "The blank only adds HfO₂ to HfO₂, which should shift nothing, yet its vacuum step lies 0.26 ± 0.05 V from that of the stack with no layer, for an unknown cause. So the zero of these shifts is unsure by about that much, and those from the blank were mostly more negative than the measured ones.", "threshold_shift_of_all_cells_V": {"mean": -2.166, "standard_error": 0.126, "cells": 112, "mean_from_the_stack_with_no_layer": -1.906}, "r2SCAN": {"vacuum_step_hafnia_less_silica_eV": -0.087, "slab_gap_eV": 4.021, "highest_filled_state_shares": {"Si": 0.0, "O": 0.95, "Hf": 0.04, "Rb": 0.0}, "lowest_empty_state_shares": {"Si": 0.06, "O": 0.46, "Hf": 0.04, "Rb": 0.44}, "threshold_shift_V": -1.386, "largest_force_left_eV_per_angstrom": 0.085, "dopants": {"Rb": {"effective_coordination_number": 5.35, "oxygen_bond_angstrom": 2.908, "share_of_its_oxygens_on_Si": 0.56, "share_of_its_oxygens_on_Hf": 0.56}}, "Si_O_Si_bridges": 44, "oxygens_on_one_Si": 8, "O_O_bonds": 0}, "structure_from_the_learned_potentials": {"cell_angstrom": [10.5, 10.5, 29.0], "elements": "Si Si O O O O O Si O O Si O O O Si O O O Si O O Si Si O O O O Si O O O O Si O Si O Si O Si O O O O O Si O Si Si Si O O Si Si O O O O O O Si O O O O O Si O Si Si O Si O O O O Hf O Hf Hf Hf O O O O O O Hf Hf Hf O O O Hf Hf Hf O O O O O Hf O O O O Hf Hf O O Hf O Hf O O O Hf Hf O O O Hf Hf O O Hf O Hf Hf O Hf O Hf O O O O O O O O O O O O Rb O Rb Rb Rb O Rb O Rb Rb O Rb", "tags": "000111010100000011001001000110110001111011011111100000000101101100010110222122122112112112122112112122221111222212121212121111222122111111112222111111111111", "positions_angstrom": [[7.484, 8.54, 6.036], [7.099, 0.85, 6.024], [1.597, 6.34, 5.693], [3.254, 1.011, 15.474], [4.04, 2.52, 12.612], [8.049, 0.538, 11.492], [4.735, 9.194, 8.702], [2.202, 7.622, 11.138], [6.748, 2.186, 5.158], [9.861, 2.262, 11.016], [2.865, 2.581, 6.161], [6.34, 3.605, 7.268], [8.898, 7.745, 6.082], [1.711, 3.65, 5.724], [1.023, 4.974, 6.335], [5.766, 0.5, 6.924], [3.463, 6.952, 11.746], [5.717, 4.795, 12.054], [5.43, 6.338, 5.799], [4.28, 2.982, 5.521], [6.528, 2.592, 10.724], [6.027, 9.98, 8.174], [9.657, 0.68, 7.854], [0.033, 7.337, 15.107], [5.428, 6.012, 7.414], [2.886, 7.628, 7.65], [1.308, 4.886, 7.937], [3.999, 1.114, 11.935], [1.286, 6.484, 10.287], [9.919, 5.189, 6.143], [6.644, 0.3, 9.385], [9.403, 8.978, 13.421], [6.574, 5.019, 8.051], [10.076, 2.051, 8.649], [5.82, 3.424, 5.728], [1.689, 3.055, 9.967], [6.635, 1.0, 10.823], [5.502, 0.38, 11.78], [0.374, 9.442, 12.907], [6.456, 7.503, 5.37], [3.516, 1.245, 10.304], [10.093, 4.614, 9.739], [7.07, 8.876, 7.584], [1.194, 8.189, 12.304], [5.634, 3.99, 10.719], [6.52, 4.913, 9.635], [9.059, 7.869, 14.624], [2.741, 10.355, 14.446], [9.514, 0.638, 10.788], [3.097, 2.569, 7.76], [2.08, 8.963, 5.564], [1.762, 10.338, 6.395], [2.645, 7.499, 6.046], [8.332, 1.097, 7.044], [2.472, 10.2, 7.838], [7.482, 9.965, 5.224], [10.321, 6.966, 8.094], [2.495, 8.782, 10.021], [4.007, 6.961, 5.356], [0.543, 5.815, 9.047], [1.1, 10.314, 14.092], [2.395, 1.121, 5.64], [9.453, 10.39, 9.296], [4.232, 3.726, 9.884], [0.201, 0.15, 6.724], [9.241, 6.435, 6.973], [7.943, 5.784, 7.664], [0.087, 3.045, 9.779], [3.154, 8.936, 8.572], [0.131, 10.414, 11.643], [3.165, 2.594, 9.417], [5.884, 4.93, 5.072], [5.51, 4.017, 21.912], [5.512, 7.517, 21.905], [8.037, 0.523, 22.106], [7.758, 7.426, 19.793], [8.034, 7.522, 22.103], [4.253, 0.517, 23.489], [7.88, 2.103, 18.373], [9.503, 4.019, 23.501], [2.783, 7.514, 22.096], [3.71, 3.581, 17.036], [0.623, 9.502, 16.865], [0.262, 0.53, 21.908], [6.367, 7.475, 18.381], [9.24, 8.36, 18.771], [4.254, 4.015, 23.495], [0.206, 4.192, 19.774], [5.458, 0.308, 19.808], [5.543, 2.269, 23.869], [6.89, 2.076, 20.212], [0.259, 4.017, 21.918], [9.503, 7.52, 23.49], [2.754, 5.294, 17.653], [5.516, 3.88, 19.684], [3.104, 2.263, 23.924], [5.671, 0.691, 17.832], [2.175, 0.978, 18.172], [0.295, 9.272, 23.852], [3.551, 7.357, 17.757], [1.671, 9.268, 22.385], [0.261, 7.516, 21.907], [2.787, 0.52, 22.099], [3.104, 9.265, 23.91], [9.57, 0.631, 18.946], [0.903, 0.597, 19.631], [3.844, 1.673, 17.45], [1.176, 4.204, 18.065], [8.353, 5.775, 23.923], [9.506, 0.521, 23.493], [5.514, 0.527, 21.91], [1.667, 2.267, 22.398], [1.056, 6.88, 17.859], [5.542, 9.268, 23.857], [6.708, 5.72, 20.312], [6.919, 5.77, 22.394], [1.691, 7.779, 16.147], [8.034, 4.02, 22.115], [1.524, 5.79, 20.286], [3.104, 5.77, 23.921], [0.465, 7.418, 19.655], [6.922, 9.272, 22.393], [9.426, 6.058, 19.821], [3.052, 8.908, 15.097], [4.647, 7.404, 19.345], [4.369, 2.166, 19.509], [4.252, 7.514, 23.484], [1.667, 5.764, 22.397], [8.356, 9.27, 23.921], [9.3, 9.8, 17.306], [0.293, 5.772, 23.869], [6.919, 2.271, 22.4], [4.224, 9.31, 19.766], [9.232, 3.413, 18.711], [1.332, 9.21, 20.227], [8.436, 1.085, 16.702], [4.168, 5.322, 19.274], [2.537, 5.947, 15.777], [6.96, 9.302, 20.296], [1.221, 2.432, 20.32], [8.355, 2.27, 23.928], [5.543, 5.768, 23.861], [0.295, 2.267, 23.872], [2.783, 4.016, 22.112], [5.548, 7.822, 15.766], [3.316, 10.484, 12.903], [5.934, 7.547, 11.338], [2.402, 4.618, 12.393], [0.622, 2.241, 16.141], [8.368, 8.77, 15.825], [4.906, 4.21, 14.58], [6.565, 3.588, 18.027], [8.499, 4.897, 12.21], [7.124, 0.442, 14.359], [8.047, 6.735, 14.177], [8.889, 5.581, 16.934]]}, "structure_after_r2SCAN": {"cell_angstrom": [10.5, 10.5, 29.0], "elements": "Si Si O O O O O Si O O Si O O O Si O O O Si O O Si Si O O O O Si O O O O Si O Si O Si O Si O O O O O Si O Si Si Si O O Si Si O O O O O O Si O O O O O Si O Si Si O Si O O O O Hf O Hf Hf Hf O O O O O O Hf Hf Hf O O O Hf Hf Hf O O O O O Hf O O O O Hf Hf O O Hf O Hf O O O Hf Hf O O O Hf Hf O O Hf O Hf Hf O Hf O Hf O O O O O O O O O O O O Rb O Rb Rb Rb O Rb O Rb Rb O Rb", "tags": "000111010100000011001001000110110001111011011111100000000101101100010110222122122112112112122112112122221111222212121212121111222122111111112222111111111111", "positions_angstrom": [[7.484, 8.54, 6.036], [7.099, 0.85, 6.024], [1.597, 6.34, 5.693], [3.427, 0.398, 15.18], [3.574, 2.217, 12.568], [8.039, 0.508, 11.491], [4.735, 9.194, 8.702], [2.265, 7.539, 11.077], [6.748, 2.186, 5.158], [9.907, 2.18, 11.022], [2.865, 2.581, 6.161], [6.34, 3.605, 7.268], [8.898, 7.745, 6.082], [1.711, 3.65, 5.724], [1.023, 4.974, 6.335], [5.766, 0.5, 6.924], [3.557, 6.923, 11.671], [5.603, 4.569, 12.107], [5.43, 6.338, 5.799], [4.28, 2.982, 5.521], [6.57, 2.566, 10.667], [6.027, 9.98, 8.174], [9.657, 0.68, 7.854], [-0.132, 6.776, 14.669], [5.428, 6.012, 7.414], [2.886, 7.628, 7.65], [1.308, 4.886, 7.937], [3.844, 0.881, 11.821], [1.39, 6.391, 10.225], [9.919, 5.189, 6.143], [6.638, 0.28, 9.393], [9.343, 8.755, 13.287], [6.574, 5.019, 8.051], [10.076, 2.051, 8.649], [5.82, 3.424, 5.728], [1.704, 3.002, 9.971], [6.628, 0.975, 10.835], [5.465, 0.424, 11.79], [0.304, 9.219, 12.782], [6.456, 7.503, 5.37], [3.501, 1.093, 10.168], [10.103, 4.573, 9.747], [7.07, 8.876, 7.584], [1.151, 7.995, 12.186], [5.61, 3.919, 10.691], [6.474, 4.902, 9.64], [8.93, 7.437, 14.225], [2.743, 9.833, 14.174], [9.5, 0.574, 10.777], [3.097, 2.569, 7.76], [2.08, 8.963, 5.564], [1.762, 10.338, 6.395], [2.645, 7.499, 6.046], [8.332, 1.097, 7.044], [2.472, 10.2, 7.838], [7.482, 9.965, 5.224], [10.321, 6.966, 8.094], [2.477, 8.75, 9.999], [4.007, 6.961, 5.356], [0.541, 5.787, 9.047], [1.105, 10.018, 13.958], [2.395, 1.121, 5.64], [9.432, 10.365, 9.266], [4.241, 3.612, 9.864], [0.201, 0.15, 6.724], [9.241, 6.435, 6.973], [7.943, 5.784, 7.664], [0.112, 3.006, 9.798], [3.154, 8.936, 8.572], [0.097, 10.278, 11.585], [3.154, 2.509, 9.407], [5.884, 4.93, 5.072], [5.231, 3.304, 21.467], [5.233, 6.805, 21.46], [7.758, -0.189, 21.661], [7.489, 6.708, 19.338], [7.756, 6.809, 21.658], [3.974, -0.196, 23.044], [7.575, 1.426, 17.916], [9.224, 3.307, 23.056], [2.504, 6.801, 21.651], [3.383, 2.95, 16.707], [0.4, 8.857, 16.539], [-0.016, -0.183, 21.463], [6.083, 6.762, 17.932], [8.981, 7.685, 18.382], [3.976, 3.302, 23.05], [-0.104, 3.48, 19.329], [5.258, -0.374, 19.396], [5.264, 1.556, 23.424], [6.651, 1.425, 19.783], [-0.02, 3.304, 21.473], [9.224, 6.808, 23.045], [2.429, 4.668, 17.306], [5.27, 3.255, 19.26], [2.825, 1.55, 23.479], [5.549, 0.088, 17.446], [1.924, 0.334, 17.724], [0.016, 8.559, 23.407], [3.212, 6.775, 17.39], [1.393, 8.555, 21.94], [-0.018, 6.803, 21.463], [2.508, -0.193, 21.654], [2.826, 8.552, 23.465], [9.301, -0.032, 18.562], [0.653, -0.101, 19.191], [3.624, 1.077, 17.167], [0.834, 3.557, 17.603], [8.075, 5.062, 23.478], [9.228, -0.192, 23.048], [5.235, -0.186, 21.465], [1.389, 1.554, 21.953], [0.756, 6.208, 17.411], [5.264, 8.555, 23.412], [6.452, 4.988, 19.862], [6.64, 5.057, 21.95], [1.522, 7.195, 15.8], [7.756, 3.308, 21.67], [1.256, 5.079, 19.81], [2.826, 5.057, 23.476], [0.192, 6.726, 19.233], [6.643, 8.559, 21.948], [9.152, 5.35, 19.37], [2.924, 8.334, 14.752], [4.372, 6.781, 18.927], [4.134, 1.495, 19.154], [3.973, 6.802, 23.04], [1.388, 5.052, 21.952], [8.077, 8.558, 23.476], [9.073, 9.159, 16.944], [0.015, 5.059, 23.424], [6.64, 1.558, 21.955], [3.964, 8.693, 19.304], [8.918, 2.753, 18.248], [1.074, 8.504, 19.784], [8.22, 0.427, 16.267], [3.909, 4.698, 18.853], [2.343, 5.351, 15.408], [6.679, 8.579, 19.85], [0.94, 1.732, 19.869], [8.077, 1.557, 23.484], [5.264, 5.056, 23.416], [0.016, 1.554, 23.427], [2.505, 3.303, 21.667], [5.253, 6.782, 15.21], [3.296, 10.054, 12.627], [6.112, 7.346, 11.359], [2.453, 4.648, 12.62], [0.396, 1.636, 15.699], [8.146, 8.058, 15.532], [5.026, 3.214, 14.515], [6.24, 2.91, 17.547], [8.464, 4.363, 12.169], [6.365, -0.409, 14.528], [7.898, 6.477, 13.507], [8.799, 4.983, 16.477]]}, "run_times": ["melt and quench of 2 cells with the learned potential PET-MAD, 64 runs (156 atoms): 2,021 to 5,232 s each on 4 vCPUs (AMD EPYC, Intel Xeon).", "r²SCAN relaxation, 121 runs (156 atoms): 140 to 1,164 s each on 16 vCPUs (AMD EPYC, Intel Xeon).", "HSE06 single point, 4 runs (156 atoms): 389 to 1,005 s each on 16 vCPUs (AMD EPYC, Intel Xeon)."]}